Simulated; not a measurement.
{"step": "BH3* + F* → BH2* + HF*", "covered_by": "F*, 12 in the cell, or 10.8 a nm²", "face": "Mo(321)", "about": "Part of a network of reactions for the thermal atomic layer deposition of Mo on itself. The slab was cut from the crystal at rev-vdW-DF2's lattice (a = 3.149 Å), and is 8.2 Å thick, with its lowest 45% of atoms held. It has narrow (110) terraces, between close-packed steps. In rev-vdW-DF2's tests of this slab with Cl, CO and an adatom, a finer k-mesh than the energies' moved an energy of adsorption by up to 0.02 eV (0.9%), a wider cell (where the site was the same) by 0.010 eV (0.5%), and more held layers by 0.007 eV (0.4%), where the percentages are of those energies' mean size.", "method": "Plane-wave PAW DFT in our DFT code. rev-vdW-DF2 made the structures and vibrations, from starts that learned potentials proposed, and r²SCAN+rVV10, optB88-vdW and RPBE are single points on those structures. optB88-vdW is close kin to rev-vdW-DF2, so their agreement shows little. RPBE has no dispersion, so it binds large fragments too weakly, to the slab and to each other. A star marks what is adsorbed. Energies are electronic, with no zero-point energy unless they say so. PET-MAD ran with D3 dispersion. The slab is Mo66, with its lowest 30 atoms held, in a cell of 1.11 nm² by 22.5 Å, with a dipole correction. Its k-mesh is 2×2 shifted for structures and 3×3 for energies, which are extrapolated from a Gaussian smearing of 0.2 eV. Each energy had a search for lower electronic states. rev-vdW-DF2's also tested for a magnet, and the other methods have spin only where it found one. In a bond or a structure the slab's atoms are marked (s) and the layer's (l), and z is from the slab's highest atom under the layer alone. Atoms count as bonded within 1.22 times the sum of their covalent radii plus 0.1 Å, and hollows of different stacking aren't told apart. Wavenumbers are with the slab held still, so by the reduced mass the stretch of a bond to one of its atoms is too low, by up to about half where that atom is much the lighter. The layer is held still too, so the stretch of a heavy atom's bond to one of its light atoms can be several times too low. The layer's copies are spectators, and whatever the equation names is added to them. Every structure has that same count, which stay whole on the slab but are arranged anew, and its energy is taken against the layer alone, as its own search arranged it, which needn't be the lowest way. What is added can squeeze the spectators into the rest of a small cell, which can cost more than on a wide face at this coverage. Only a metal atom that is added, bare or in a complex, may bond to spectators, and not if one of its ligands is their like. Any other bond to one counts as another species, and so as another step. Whether such a layer would form, or last at a process's temperature, isn't tested here. Each reactant and product is at its lowest found, in a cell of its own with the whole layer.", "the_layer_alone_in_rev-vdW-DF2": {"copies_by_their_bonds": {"F to 2 Mo": 6, "F to 3 Mo": 6}}, "search": "The learned potential PET-MAD began 18 scans and 40 guesses with the bonds half made, tried tops in 64 further arrangements of the spectators, and refined the lowest. DFT tried 3 of its lowest paths, and a lower one may exist. Moves between sites, of the spectators too, are taken to be faster than the step.", "known_errors": ["Against 15 barriers of small molecules on Ru, Rh, Ir and NiAl, derived from measurements (three are those of functionals that match molecular beams, one of them RPBE), the mean absolute error was 0.41 eV (46% of the mean size) in rev-vdW-DF2, 0.50 (55%) in r²SCAN+rVV10, 0.35 (39%) in optB88-vdW and 0.16 (18%) in RPBE. On average rev-vdW-DF2 put the 7 from the gas 0.56 eV (77%) too low, the 5 splittings on the surface 0.29 eV (31%) too low and the 3 recombinations 0.28 eV (22%) too high. In rev-vdW-DF2, 29 differences between them of over 0.2 eV (0.87 on average) were 58% off, and 86% had the right sign. So rev-vdW-DF2 missed our pass mark (0.2 eV and 25%, with differences under 50% off and 85% right in sign). RPBE met it. Trends between faces are barely tested. No measured case had a halogen, a precursor or a large ligand, or was on Mo or a silicide.", "That check is of clean faces. Among spectators only two values were checked, water's binding among O on Ru and CO's barrier to burning among O on Rh (with 0.44 of a layer, against the measured 0.5), and the mean absolute error was 0.18 eV (20% of the mean size) in rev-vdW-DF2, 0.33 (37%) in r²SCAN+rVV10, 0.18 (21%) in optB88-vdW and 0.27 (30%) in RPBE. These are too few for a pass.", "A lower arrangement may exist. A fragment that is no step's reactant has seldom had such a start.", "Of 161 random states and tops on covered faces, a search twice as long from another seed found one lower by over 0.1 eV for 29 (18%), by 1.12 eV at most, and only a higher one for 25. It found one for 1 of the 2 that had none.", "In 14 random cases with no spin in the narrower cells, VASP's r²SCAN+rVV10 gave the saddles' heights over their two ends within 0.008 eV of this program's on average (1.0% of their mean size), and 0.04 eV at worst."], "outcome": "The top is a saddle that was converged on DFT's forces, with a negative curvature along its mode. DFT relaxations from its two sides gave the structures before and after it. Those could stop at 0.05 eV/Å, so either may be a shelf and no true minimum.", "top_above_the_reactants_eV": {"covered": {"rev-vdW-DF2": 1.24, "r²SCAN+rVV10": 1.3, "optB88-vdW": 1.36, "RPBE": 1.15, "range": "0.21 eV, 17% of their mean size (0.12 eV without RPBE)"}, "clean": {"rev-vdW-DF2": 1.74, "r²SCAN+rVV10": 1.9, "optB88-vdW": 1.8, "RPBE": 1.73}}, "top_above_the_products_eV": {"covered": {"rev-vdW-DF2": 0.54, "r²SCAN+rVV10": 0.46, "optB88-vdW": 0.58, "RPBE": 0.87, "range": "0.41 eV, 67% of their mean size (0.12 eV without RPBE)"}, "clean": {"rev-vdW-DF2": 0.25, "r²SCAN+rVV10": 0.27, "optB88-vdW": 0.26, "RPBE": 0.35}}, "reaction_energy_eV": {"covered": {"rev-vdW-DF2": 0.7, "r²SCAN+rVV10": 0.84, "optB88-vdW": 0.78, "RPBE": 0.28, "range": "0.56 eV, 86% of their mean size (0.14 eV without RPBE)", "signs": "agree"}, "clean": {"rev-vdW-DF2": 1.49, "r²SCAN+rVV10": 1.63, "optB88-vdW": 1.55, "RPBE": 1.39}}, "rise_of_the_top_from_the_clean_face_eV": {"rev-vdW-DF2": 1.92, "r²SCAN+rVV10": 1.99, "optB88-vdW": 1.94, "RPBE": 2.17, "range": "0.25 eV, 12% of their mean size (0.07 eV without RPBE)", "signs": "agree"}, "rates": {"about": "By transition-state theory, at kT/h over the highest in free energy of the top and the two sides, with no tunnelling, diffusion or count of equivalent paths. Where two fragments meet, a constant is per site, and is to be multiplied by both coverages. The adsorbate's atoms vibrate harmonically on a rigid slab, with imaginary modes and those under 50 cm⁻¹ raised to that, which understates the entropy of what is loosely bound. They leave out the layer's own vibrations and the entropy of its arrangements.", "°C": [200, 300, 400], "forward": {"rev-vdW-DF2_zero_point_change_to_the_top_eV": -0.17, "rev-vdW-DF2_prefactor_over_the_top_at_300_°C_per_s": "1.8e+13", "log10_rate_constant_per_s": {"rev-vdW-DF2": [1.8, 3.9, 5.4], "r²SCAN+rVV10": [1.2, 3.4, 4.9], "optB88-vdW": [0.5, 2.8, 4.5], "RPBE": [2.7, 4.6, 6.0], "range": [2.2, 1.8, 1.5], "range_without_RPBE": [1.3, 1.1, 0.9]}}, "backward": {"rev-vdW-DF2_zero_point_change_to_the_top_eV": -0.18, "rev-vdW-DF2_prefactor_over_the_top_at_300_°C_per_s": "7.0e+11", "log10_rate_constant_per_s": {"rev-vdW-DF2": [8.0, 8.7, 9.2], "r²SCAN+rVV10": [8.9, 9.4, 9.8], "optB88-vdW": [7.6, 8.3, 8.9], "RPBE": [4.4, 5.7, 6.6], "range": [4.5, 3.7, 3.2], "range_without_RPBE": [1.3, 1.1, 0.9]}}}, "in_rev-vdW-DF2": {"apart": {"BH3*": "B to 3 Mo; H to 1 Mo (×2)", "F*": "F to 2 Mo", "BH2*": "B to 4 Mo; H to 1 Mo", "HF*": "no bond to the slab"}, "along_the_path": {"before": {"eV_against_the_top_on_the_structures_mesh": -1.05, "parting_B1–H4_Å": 1.31, "forming_H4–F5_Å": 2.73, "bonded": "B to 4 Mo; H to 1 Mo (×2); F to 2 Mo"}, "top": {"eV_against_the_top_on_the_structures_mesh": 0.0, "parting_B1–H4_Å": 1.59, "forming_H4–F5_Å": 1.22, "bonded": "B to 4 Mo; H to 1 Mo (×2); F to 1 Mo"}, "after": {"eV_against_the_top_on_the_structures_mesh": -0.44, "parting_B1–H4_Å": 3.03, "forming_H4–F5_Å": 0.95, "bonded": "B to 4 Mo; H to 1 Mo"}}, "at_the_top": {"bonds_to_the_slab_Å": {"B1–Mo(s)": [2.35, 2.35, 2.37, 2.46], "H2–Mo(s)": [1.9], "H4–Mo(s)": [2.12], "F5–Mo(s)": [2.24]}, "own_bonds_Å": {"B1–H2": 1.39, "B1–H3": 1.21, "H4–F5": 1.22}, "bader_charge_e": -1.08, "bader_charges_e": {"B1": 0.15, "H2": -0.43, "H3": -0.45, "H4": 0.33, "F5": -0.67}, "work_function_eV": {"the_layer_alone": 5.56, "with_it": 6.06}, "wavenumbers_cm-1": "1121i 140 183 275 341 429 479 535 596 703 778 1070 1260 1380 2454", "to_the_nearest_spectators_Å": ["H2–F(l) 2.60", "F5–F(l) 2.63", "B1–F(l) 2.91"], "structure_Å": "B1 0.00 0.00 0.22; H2 -0.93 1.03 0.16; H3 -0.12 -0.19 1.42; H4 1.52 -0.09 0.70; F5 2.65 -0.23 1.13; Mo(s) -1.39 0.51 -1.61; Mo(s) 0.63 -1.32 -1.64; Mo(s) 1.63 1.19 -0.98; Mo(s) -1.36 -2.05 0.10; Mo(s) 3.61 -0.66 -0.84; F(l) -2.43 3.16 0.20; F(l) 3.67 -2.48 0.24; F(l) -2.36 -0.99 1.61"}}, "notes": ["HF* is bound differently on the clean face (F to 1 Mo), so the two faces' values are of unlike states."], "run_times": ["a search for a fragment's layers with the learned potential PET-MAD (92 atoms): 2,393 s on 16 vCPUs (AMD EPYC).", "anneals by molecular dynamics, and relaxations with a learned potential, and not DFT (78 atoms): 131 s on one shared H100.", "relaxations with a learned potential, and not DFT (78 atoms): 2 s on one shared H100.", "rev-vdW-DF2 relaxation of a slab in our DFT code, 4 runs (78 atoms): 88 to 220 s each on 16 vCPUs (AMD EPYC).", "rev-vdW-DF2 single point on a slab in our DFT code, with a search for lower electronic states, 4 runs (78 to 83 atoms): 32 to 631 s each on 16 vCPUs (AMD EPYC, Intel Xeon).", "a search for a fragment's poses with the learned potential PET-MAD (70 atoms): 90 s on 16 vCPUs (Intel Xeon).", "a search for a step's saddles with the learned potential PET-MAD, 2 runs (71 to 83 atoms): 1,231 to 1,331 s each on 16 vCPUs (AMD EPYC).", "a search for a fragment's poses among spectators with the learned potential PET-MAD (82 atoms): 253 s on 16 vCPUs (AMD EPYC).", "rev-vdW-DF2 search for a saddle and its ends in our DFT code, with the learned potential PET-MAD choosing the steps (83 atoms): 2,175 s on 16 vCPUs (Intel Xeon).", "r²SCAN+rVV10 single point on a slab in our DFT code, with a search for lower electronic states, 2 runs (78 to 83 atoms): 258 to 354 s each on 16 vCPUs (Intel Xeon).", "optB88-vdW single point on a slab in our DFT code, with a search for lower electronic states, 2 runs (78 to 83 atoms): 63 to 76 s each on 16 vCPUs (AMD EPYC, Intel Xeon).", "RPBE single point on a slab in our DFT code, with a search for lower electronic states, 2 runs (78 to 83 atoms): 96 to 112 s each on 16 vCPUs (Intel Xeon).", "rev-vdW-DF2 force constants of an adsorbate by finite differences in our DFT code (83 atoms): 563 s on 16 vCPUs (Intel Xeon)."]}